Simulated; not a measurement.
{"formula": "C7H6HgI2N2", "space_group": "P2_1/c", "property": "band gap under pressure", "method": {"name": "r²SCAN+rVV10, from cells of slightly less and more volume with the shape and atoms relaxed, at 0 K", "program": "dft", "known_error": "In our tests of r²SCAN on nine mostly stiff crystals without moments, the gap's dE/d ln V was on average 1.0 eV from the measured one and its dE/dP 7 meV per GPa, though a soft crystal's error per GPa can be many times that."}, "notes": ["Its molecules, chains or layers are only weakly bound to one another, so the modulus, and any slope per GPa, is rough.", "The slopes leave out spin–orbit coupling, which can change them.", "The remaining notes are on the crystal's structure and ground state.", "The gap in r²SCAN+rVV10 is typically 20 to 30% too narrow, by our tests."], "caution": "Some of these results are doubtful; see the notes after them.", "values": {"gap_slope_with_pressure_meV_per_GPa": 81.2, "gap_slope_with_log_volume_eV": -0.97, "least_direct_gap_slope_with_log_volume_eV": -2.73, "hydrostatic_bulk_modulus_GPa": 12.0}, "structure": {"cell": {"a": 4.401, "b": 13.037, "c": 18.463, "beta": 96.18}, "sites": [["Hg", "4e", 0.0857, 0.1886, 0.3724], ["C", "4e", 0.0503, 0.6554, 0.9565], ["C", "4e", 0.2292, 0.2339, 0.1119], ["C", "4e", 0.2858, 0.2242, 0.0387], ["C", "4e", 0.3735, 0.1725, 0.1667], ["C", "4e", 0.3657, 0.5894, 0.4275], ["C", "4e", 0.423, 0.6002, 0.3544], ["C", "4e", 0.4903, 0.1508, 0.018], ["N", "4e", 0.0144, 0.1892, 0.6124], ["N", "4e", 0.1086, 0.2045, 0.4977], ["H", "4e", 0.0814, 0.6641, 0.8432], ["H", "4e", 0.2144, 0.5954, 0.9714], ["H", "4e", 0.2033, 0.5318, 0.441], ["H", "4e", 0.3046, 0.5504, 0.3137], ["H", "4e", 0.329, 0.1807, 0.2229], ["H", "4e", 0.4651, 0.6423, 0.5384], ["I", "4e", 0.147, 0.6426, 0.6942], ["I", "4e", 0.4702, 0.5418, 0.139]], "relaxed_in": "r²SCAN+rVV10", "starting_structure": "a measured one from the Crystallography Open Database"}, "ground_state": {"method": "r²SCAN+rVV10", "program": "dft", "energy_above_hull_meV_per_atom": 185, "band_gap_eV": 2.54, "band_gap_with_spin_orbit_eV": 2.55, "magnetic_order": "none"}, "notes_on_the_results": {"notes": ["With 2% less and more volume (steps of 0.02 in ln V), and the shape and atoms relaxed, the pressure changes by +0.26 and −0.22 GPa, which is a bulk modulus of 12.0 GPa. Each 1% of volume changes a by 0.28%, b by 0.51% and c by 0.24%, and the angles too.", "The r²SCAN+rVV10 gap changes by +20 meV when squeezed and by −19 meV when stretched, so dE/d ln V is −0.97 eV and dE/dP is 81.2 meV per GPa.", "The least direct gap changes by +55 meV when squeezed and by −54 meV when stretched, so its dE/d ln V is −2.73 eV and its dE/dP is 227.3 meV per GPa.", "A slope of under 1 eV in the volume is within the method's error, so even its sign is unsure."]}, "run_times": {"this_property": ["r²SCAN+rVV10 relaxation in a fixed cell, 9 runs (72 atoms, 40 k-points): from 32 s (1 step) to 5.8 min (8 steps) on 16 vCPUs (Intel Xeon), summing to 22 min.", "r²SCAN+rVV10 single point with band energies, 3 runs (72 atoms, bands at 21 k-points): from 23 s (8 k-points) to 39 s (10 k-points) on 16 vCPUs (Intel Xeon), summing to 93 s.", "Together these used 6.3 vCPU-hours."]}}